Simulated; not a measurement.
{"formula": "Ba3Sr2Pd3", "space_group": "Cm", "property": "orbital make-up of the electronic states", "method": {"name": "r²SCAN, with Löwdin's projections of the states", "program": "our DFT code", "known_error": "In our tests on 61 crystals, our DFT code and VASP agreed within 0.05 eV on a centre and 1 point on a share nine times in ten, but another choice of orbitals often changes a share by 10 to 60% of itself, and typically moves a centre by 0.1 eV, or by 0.3 for an early metal's d and 0.7 for a metal's p."}, "notes": ["Our DFT code projects the states on free atoms' orbitals, made orthogonal by Löwdin's method, and our own script averages over energy, so counts and shares are approximate.", "A shell's centre is the mean energy of the middle 80% of its filled states, over all its element's atoms, and its marks are the means around their 10% and 90% points. Its count includes its share of the bonds, so a formally empty shell has one too.", "Energies are from the Fermi level, and states are counted down to −12 eV, or −17 for Ba 5p. A shell may have gaps between its marks, so its centre is a mean and needn't be a level. Weight in a distant band can pull a mark far out, and the centre too.", "Densities of states are of both spins, and are converged to about 5%, except beside narrow peaks and in dips. Those at the Fermi level are averaged over about 0.1 eV, so beside a steep edge they take in its tail.", "The rest of the states lies in shells that aren't named, such as most elements' outer s, or in no orbital, as between the atoms. Most metals' empty p shells aren't projected on, so their neighbours' counts and shares take in part of that weight.", "The empty d shells of Ba and Sr are projected on for the shares, and not for the counts.", "The d shells of Ba and Sr are wide enough to take in part of the neighbours' states, so their weight at the Fermi level can be too high.", "These states are calculated without spin–orbit coupling, which would split Ba 5p."], "structure": {"cell": {"a": 14.302, "b": 6.194, "c": 15.259, "beta": 91.03}, "sites": [["Ba", "2a", 0, 0, 0], ["Ba", "2a", 0.0074, 0, 0.2635], ["Ba", "2a", 0.1027, 0, 0.761], ["Ba", "2a", 0.3032, 0, 0.1315], ["Ba", "2a", 0.396, 0, 0.4574], ["Ba", "2a", 0.8045, 0, 0.632], ["Sr", "2a", 0.1168, 0, 0.4973], ["Sr", "2a", 0.3816, 0, 0.818], ["Sr", "2a", 0.7211, 0, 0.9495], ["Sr", "2a", 0.7296, 0, 0.3159], ["Pd", "2a", 0.2076, 0, 0.9403], ["Pd", "2a", 0.2156, 0, 0.3247], ["Pd", "2a", 0.2717, 0, 0.6356], ["Pd", "2a", 0.8359, 0, 0.1325], ["Pd", "2a", 0.8944, 0, 0.8248], ["Pd", "2a", 0.9098, 0, 0.4428]], "relaxed_in": "r²SCAN", "starting_structure": "a calculated one from the Alexandria database"}, "values": {"filled_shells": {"Ba 5p": {"electrons_per_atom": 6.0, "centre_eV": -14.13, "lower_mark_eV": -14.4, "upper_mark_eV": -13.9}, "Pd 4d": {"electrons_per_atom": 9.7, "centre_eV": -2.73, "lower_mark_eV": -3.0, "upper_mark_eV": -2.5}}, "states_at_the_fermi_level_per_eV_per_atom": 0.61, "mean_states_per_eV_per_atom_in_ranges_from_the_fermi_level": {"−1.5 to 0 eV": 0.45, "−0.3 to 0 eV": 0.7, "0 to 0.3 eV": 0.43, "0 to 1.5 eV": 0.85}, "shares_at_the_fermi_level_percent": {"Ba 5d": 39, "Sr 4d": 24, "Pd 4d": 2, "the rest": 35}, "states_at_the_fermi_level_per_eV_per_atom_of_its_element": {"Ba 5d": 0.64, "Sr 4d": 0.58, "Pd 4d": 0.039}}, "ground_state": {"method": "r²SCAN", "program": "our DFT code", "energy_above_hull_meV_per_atom": 91, "magnetic_order": "none"}, "notes_on_the_results": {"notes": ["Within 1.5 eV of the Fermi level the density of states, per eV and atom and averaged over about 0.1 eV, is highest (1.45) at the upper end of that range. Within 1.5 eV of the Fermi level it is lowest (0.066) at −1.05 eV."]}, "run_times": {"this_property": ["Our DFT code, r²SCAN single point with density of states, 2 runs (16 atoms, 108 k-points, 720-point k-mesh for the density of states): 6.5 to 13 min each on 16 vCPUs (Intel Xeon).", "Of these, the runs added for the analysis of the shells (methods run: r²SCAN) used 1.7 vCPU-hours.", "Of these, the runs added for the analysis of the Fermi level (methods run: r²SCAN) used 3.3 vCPU-hours.", "A calculation may also rest on runs that weren't added for it."]}}